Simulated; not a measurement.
{"formula": "Sc3Au4In", "space_group": "P4/mmm", "property": "electric field gradients and quadrupole couplings", "method": {"name": "r²SCAN", "program": "dft", "known_error": "These runs use's own PAW data, which differ from the ground state's."}, "notes": ["The gradients are for atoms at rest. Vzz is the tensor's principal value of largest size. A coupling is the size of eQVzz/h, for the isotope's tabulated quadrupole moment Q (Stone, IAEA, INDC(NDS)-0833, 2021). A site's number counts its element's sites in the structure's order.", "Spin–orbit coupling is left out, which can move the gradients at and beside Au and In. In our tests it moved some heavy elements' by next to nothing, and Bi's in Bi₂Se₃ by over half."], "caution": "Some of these results are doubtful; see the notes after them.", "structure": {"cell": {"a": 4.705, "c": 6.986}, "sites": [["Sc", "1a", 0, 0, 0], ["Sc", "1b", 0, 0, 0.5], ["Sc", "1c", 0.5, 0.5, 0], ["Au", "4i", 0, 0.5, 0.2403], ["In", "1d", 0.5, 0.5, 0.5]], "relaxed_in": "r²SCAN", "starting_structure": "a calculated one from the Alexandria database"}, "values": {"sites": {"Sc1": {"Vzz_1e21_V_per_m2": -0.82, "asymmetry": 0.0, "isotope": "45Sc", "quadrupole_coupling_size_MHz": 4.34, "highest_NQR_line_MHz": 0.929}, "Sc2": {"Vzz_1e21_V_per_m2": -1.45, "asymmetry": 0.0, "isotope": "45Sc", "quadrupole_coupling_size_MHz": 7.73, "highest_NQR_line_MHz": 1.66}, "Sc3": {"Vzz_1e21_V_per_m2": 1.51, "asymmetry": 0.0, "isotope": "45Sc", "quadrupole_coupling_size_MHz": 8.03, "highest_NQR_line_MHz": 1.72}, "Au": {"Vzz_1e21_V_per_m2": -1.26, "asymmetry": 0.85, "Vzz_axis": "at right angles to c", "isotope": "197Au", "quadrupole_coupling_size_MHz": 16.7, "highest_NQR_line_MHz": 9.31}, "In": {"Vzz_1e21_V_per_m2": 5.8, "asymmetry": 0.0, "isotope": "115In", "quadrupole_coupling_size_MHz": 108, "highest_NQR_line_MHz": 18.0}}}, "ground_state": {"method": "r²SCAN", "program": "dft", "energy_above_hull_meV_per_atom": 77, "magnetic_order": "none"}, "notes_on_the_results": {"notes": ["At Au, a coarser mesh of k-points changes the gradient by 25%.", "By Löwdin's projections in the DFT code, Au's d orbitals hold 9.61 electrons, and dxy + dx²−y² − (dxz + dyz)/2 − dz² is 0.00, with z along the axis of Vzz. These counts move charge from anions to cations, so they compare only between sites with like neighbours, and to about 0.03 electron. A positive imbalance makes Vzz more positive, but uneven p orbitals, which aren't counted, often outweigh it.", "The gradient at Au is less sure than the known error says. Those of linear gold(I) were 11 to 38% too small, and those of square-planar gold(III) up to 1.9 mm/s off, most of all where the measured one is near zero.", "At Sc1, Sc2, Sc3 and In, a coarser mesh of k-points may change the gradient by up to a quarter, or by 0.04 × 10²¹ V/m² where it is small.", "Where the asymmetry is near 1, Vzz's sign and axis say little."]}, "run_times": {"this_property": ["r²SCAN single point with electric field gradients (8 atoms, 2,592 k-points): 2.3 min on 4 vCPUs (Intel Xeon).", "r²SCAN single point with electric field gradients on a coarser k-mesh as a check (8 atoms, 1,210 k-points): 49 s on 4 vCPUs (Intel Xeon).", "r²SCAN single point (8 atoms, 576 k-points): 23 s on 4 vCPUs (AMD EPYC).", "Together these used 14 vCPU-minutes."]}}